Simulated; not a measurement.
{"formula": "Sr2Cu2US5", "space_group": "C2/m", "property": "lattice thermal conductivity", "of": {"temperature_K": 300}, "method": {"name": "the phonons' Boltzmann equation with three-phonon, four-phonon and isotope scattering but none by spins, and wave-like tunnelling between branches, on forces from r²SCAN", "program": "The DFT code, phono3py 4.13 and FourPhonon 1.3, with our own scripts for the force constants", "known_error": "In our test of r²SCAN near 300 K on 44 crystals that are bonded in three dimensions, it lay typically 13% above single crystals' measured values and 50% above polycrystals', and one in ten was off by a factor of 2. None of those was a metal or a magnet, or held hydrogen."}, "notes": ["The crystal is taken as perfectly ordered, and any mixing of its elements on one kind of site, as in a solid solution, would usually lower the conductivity, and greatly if their masses differ widely.", "The conductivity is a mean over directions, for the perfect lattice as it is at 0 K, whether or not that survives to this temperature.", "The force constants were fitted to the forces in 142 randomly displaced supercells, with Born charges found by perturbation theory with PBEsol+U, on the crystal as relaxed in that, with a U of 4 eV on uranium.", "The forces are those of the ferromagnetic state that was calculated, at 0 K. Heat that the spins carry is left out, and so is their scattering of phonons. That scattering would lower the lattice's part, above all where the spins are disordered. In our test at 300 K, MnF₂, MnO and MnTe, and NiO and Fe₂O₃ with a U, came out at 0.7 to 1.4 times their measured conductivities, but Cr₂O₃ at 3.4 times.", "The strongest bonds set the cubic forces' share, which says little of a loosely held atom.", "The carriers' medians are weighted by the heat that each mode carries, and that of the free path needn't be the product of the other two. These medians follow whichever modes still carry the heat, so more scattering can raise them.", "The carriers' speed along a direction is only its part that way, and the figures that name no direction are of the mean.", "Branches are counted from the lowest at each wavevector.", "The phonons' mesh has 1,050 wavevectors, and a listed mode's share of the heat is that of all its equivalent wavevectors together. The modes nearest Γ also stand for the longer waves that the mesh misses, so their shares, and those of the lowest frequencies, depend on the mesh.", "Tunnelling between branches is in the conductivity, and is left out of the shares of the heat and of the medians.", "The heat capacity and the diffusivity too are the vibrations' alone.", "Wavevectors q are in the reciprocal axes of the conventional cell.", "The vibrations are calculated without spin–orbit coupling, which can shift them with such heavy atoms.", "The remaining notes are on the crystal's structure and ground state.", "A partly filled 5f shell has several states in r²SCAN, and a calculation can end in one that is up to 0.1 eV per atom above the lowest, with another gap and another ranking of the magnetic orders.", "The ground state's moments on uranium are the spins alone, without the orbital moments that spin–orbit coupling brings. The real moments on uranium, and their order, may be quite different, or they may vanish.", "r²SCAN puts the filled 5f levels of uranium too high and the empty ones too low, so the real gap may be much wider than r²SCAN's.", "The ground state's two gaps alone don't show whether spin–orbit coupling has inverted the bands.", "With spin–orbit coupling a gap in r²SCAN is usually too narrow, unless the bands are inverted, so it needn't be nearer the real one than the gap without.", "r²SCAN can choose the wrong magnetic order, or give one to a crystal that really has none."], "caution": "Some of these results are doubtful; see the notes after them.", "values": {"conductivity_W_per_m_K": 1.9, "conductivity_by_axis_W_per_m_K": {"a": 1.4, "b": 2.8, "c": 1.5}, "principal_conductivities_W_per_m_K": [1.3, 1.5, 2.8], "isotopically_pure_conductivity_W_per_m_K": 1.9, "conductivity_in_100_nm_grains_W_per_m_K": 1.4, "conductivity_by_axis_within_one_100_nm_grain_W_per_m_K": {"a": 0.97, "b": 2.2, "c": 0.99}, "frequency_below_which_heat_is_carried_in_100_nm_grains_cm-1": {"50%": 49, "90%": 115}, "percent_of_heat_by_the_lowest_three_branches_in_100_nm_grains": 65, "lattice_thermal_diffusivity_mm2_per_s": 1.1, "isochoric_heat_capacity_MJ_per_m3_K": 1.78, "heat_carriers": {"median_free_path_nm": 28, "median_speed_km_per_s": 2.2, "median_lifetime_ps": 12, "percent_of_heat_capacity_that_carries_half_the_heat": 0.61}, "heat_carriers_along_the_best_direction": {"median_speed_km_per_s": 1.7, "median_lifetime_ps": 7.9, "percent_of_heat_capacity_that_carries_half_the_heat": 0.8}, "heat_carriers_along_the_worst_direction": {"median_speed_km_per_s": 1.5, "median_lifetime_ps": 16, "percent_of_heat_capacity_that_carries_half_the_heat": 0.21}, "frequency_below_which_heat_is_carried_cm-1": {"50%": 37, "90%": 101}, "percent_of_heat_by_frequency_cm-1": {"0 to 20": 13, "20 to 40": 40, "40 to 60": 20, "60 to 80": 11, "80 to 100": 6, "100 to 120": 4, "120 to 140": 2, "over 140": 4}, "percent_of_heat_by_branch": {"1": 20, "2": 25, "3": 29, "4": 5, "5": 4, "6": 2, "7 to 30": 14}, "modes_that_carry_the_most_heat": [{"branch": 3, "at": "q = (0, 0, 1/7)", "equivalent_wavevectors": 2, "frequency_cm-1": 23, "speed_km_per_s": 4.1, "lifetime_ps": 63, "percent_of_heat": 3.9}, {"branch": 3, "at": "q = (0, 1/15, 0)", "equivalent_wavevectors": 2, "frequency_cm-1": 27, "speed_km_per_s": 4.8, "lifetime_ps": 41, "percent_of_heat": 3.7}, {"branch": 3, "at": "q = (1/5, 0, 0)", "equivalent_wavevectors": 2, "frequency_cm-1": 23, "speed_km_per_s": 3.9, "lifetime_ps": 45, "percent_of_heat": 2.6}, {"branch": 3, "at": "q = (0, 1/15, 1/7)", "equivalent_wavevectors": 4, "frequency_cm-1": 34, "speed_km_per_s": 4.2, "lifetime_ps": 21, "percent_of_heat": 2.5}, {"branch": 3, "at": "q = (1/5, 0, −1/7)", "equivalent_wavevectors": 2, "frequency_cm-1": 27, "speed_km_per_s": 4.2, "lifetime_ps": 34, "percent_of_heat": 2.3}, {"branch": 2, "at": "q = (1/5, 1/15, −1/7)", "equivalent_wavevectors": 4, "frequency_cm-1": 22, "speed_km_per_s": 2.5, "lifetime_ps": 48, "percent_of_heat": 2.0}, {"branch": 1, "at": "q = (1/5, 0, −1/7)", "equivalent_wavevectors": 2, "frequency_cm-1": 12, "speed_km_per_s": 2.2, "lifetime_ps": 97, "percent_of_heat": 1.9}, {"branch": 2, "at": "q = (0, 1/15, 1/7)", "equivalent_wavevectors": 4, "frequency_cm-1": 22, "speed_km_per_s": 2.6, "lifetime_ps": 41, "percent_of_heat": 1.9}], "heat_capacity_weighted_anharmonic_linewidth_percent_of_frequency": 3.1, "cubic_forces_at_classical_thermal_displacements_percent_of_harmonic": 22, "four_phonon_percent_of_heat_carrying_phonons_scattering": 10, "tunnelling_percent_of_conductivity": 8}, "structure": {"cell": {"a": 13.061, "b": 3.981, "c": 9.323, "beta": 116.04}, "sites": [["Sr", "4i", 0.1712, 0, 0.6996], ["Cu", "4i", 0.4408, 0, 0.6991], ["U", "2a", 0, 0, 0], ["S", "2d", 0, 0.5, 0.5], ["S", "4i", 0.1551, 0, 0.3065], ["S", "4i", 0.3842, 0, 0.0729]], "relaxed_in": "r²SCAN", "starting_structure": "a calculated one from the Materials Project"}, "ground_state": {"method": "r²SCAN", "program": "dft", "energy_above_hull_meV_per_atom": 0, "magnetic_order": "ferromagnetic", "kind_of_order_is_decided_in_this_method": false}, "notes_on_the_results": {"notes": ["The direction of the lowest principal value lies 22° from the normal to b and c.", "The conductivity would be 11% higher without four-phonon scattering, and 2% lower in the relaxation-time approximation.", "Our own correction for the longest sound waves, which phono3py's mesh samples poorly, gives 13% of the conductivity.", "The grains' walls are taken to scatter every phonon. The conductivity in grains includes 0.14 W/(m K) of tunnelling, which was calculated again with the walls' scattering added to the modes' widths. The values by axis within one grain include tunnelling.", "Tunnelling isn't calculated again for the mean values without four-phonon scattering and with one isotope of each element, but is held at 0.14 W/(m K).", "By the fitted force constants, the lowest optical mode at Γ is 59 cm⁻¹, with 59% of its kinetic energy on Sr, 17% on S and 16% on U; and the lowest mode of the waves that double the cell, at the zone-boundary point q = (1, 0, 0), is 28 cm⁻¹, with 46% of its kinetic energy on Sr, 35% on U and 16% on S. Under 40 cm⁻¹ the fit can be off by tens of cm⁻¹, and can hide a weak instability. A mode can be low because its atoms are heavy, so these shares needn't show which atom is held most loosely.", "The fitted force constants give no imaginary phonon.", "Its harmonic spectrum, by frozen waves, isn't settled, since shifts of the atoms by about 0.003 Å changed the energy or the moments by more than harmonic forces allow. So its stability isn't known, and the same may have spoilt the numbers here.", "The remaining notes are on the crystal's structure and ground state.", "The magnetic order is undecided, since the lowest states are too close to rank with confidence."]}, "run_times": {"this_property": ["Drawing of randomly displaced supercells: 2 s on 4 vCPUs (Intel Xeon).", "r²SCAN single point, 146 runs (spin-polarised): from 20 s (30 atoms, 8 k-points) to 2.7 min (50 atoms, 24 k-points) on 16 vCPUs, summing to 2.3 h.", "PBEsol+U single point, 4 runs (10 atoms, spin-polarised): from 10 s (24 k-points, light settings) to 2.5 min (48 k-points) on 4 vCPUs (AMD EPYC), summing to 3.8 min.", "PBEsol+U single point (10 atoms, 192 k-points, spin-polarised): 56 s on 16 vCPUs (AMD EPYC).", "PBEsol+U search for the lowest filling of the orbitals, 2 runs (10 atoms, 16 k-points, spin-polarised, light settings): 16 s to 3.5 min each on 4 vCPUs (AMD EPYC).", "PBEsol+U relaxation, 3 runs (10 atoms, spin-polarised): from 1.8 min (192 k-points, 2 steps) to 3.4 min (108 k-points, 10 steps) on 16 vCPUs (AMD EPYC), summing to 7.0 min.", "PBEsol+U single point with band energies, 2 runs (10 atoms, 192 k-points, spin-polarised): 25 s (bands at 14 k-points) and 57 s (bands at 314 k-points) on 16 vCPUs (AMD EPYC).", "PBEsol+U DFPT permittivity and Born charges with their ground state (10 atoms, 192 k-points, 384-point k-mesh for the field's response in a reduced basis, 1,280-point k-mesh for the sum of the electric susceptibility, spin-polarised): 7.0 min on 16 vCPUs (AMD EPYC).", "phono3py and FourPhonon, phonon Boltzmann transport with three-phonon scattering and randomly sampled four-phonon processes, after a fit of force constants to given forces (10 atoms, 1,050 three-phonon q-points): 6.0 min on 16 vCPUs (Intel Xeon).", "Together these used 43 vCPU-hours."]}}